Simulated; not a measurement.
{"layers_of": "SiF", "formula": "SiF", "series": "Only the coverage changes.", "face": "PtSi(011)", "about": "Part of a network of reactions for the thermal atomic layer deposition of PtSi on itself. The slab was cut from the crystal at rev-vdW-DF2's lattice (a = 5.657, b = 3.626, c = 5.967 Å), and is 8.2 Å thick, with its lowest 50% of atoms held and Si outermost. In rev-vdW-DF2 it had the lowest surface energy of 37 endings of 9 low-index faces that aren't polar, each in its smallest cell, at chemical potentials midway between those of the film's equilibria with its two neighbouring solids. In rev-vdW-DF2's tests of this slab with Cl, CO and an adatom, a finer k-mesh than the energies' moved an energy of adsorption by up to 0.02 eV (1.4%), and more held layers by 0.11 eV (9.7%), where the percentages are of those energies' mean size.", "method": "Plane-wave PAW DFT in our DFT code. rev-vdW-DF2 made the structures and vibrations, from starts that learned potentials proposed, and r²SCAN+rVV10, optB88-vdW and RPBE are single points on those structures. optB88-vdW is close kin to rev-vdW-DF2, so their agreement shows little. RPBE has no dispersion, so it binds large fragments too weakly, to the slab and to each other. A star marks what is adsorbed. Energies are electronic, with no zero-point energy unless they say so. PET-MAD ran with D3 dispersion. The slab is Pt48Si48, with its lowest 48 atoms held, in a cell of 1.58 nm² by 25 Å, with a dipole correction. Its k-mesh is 2×2 shifted for structures and 2×2 shifted for energies, which are extrapolated from a Gaussian smearing of 0.2 eV. Each energy had a search for lower electronic states. rev-vdW-DF2's also tested for a magnet, and the other methods have spin only where it found one. Each layer is the lowest that was found with every copy whole and touching the slab, and with no atom of the slab over about 1.8 Å from its site. It has to repeat with the cell, so an order that doesn't fit is missed. Copies may not come within bonding distance, of about 1.25 single bonds, except by metal, Si or B atoms, or as bare P. Nothing here tests a layer against breaking up, or against a compound of the film.", "known_errors": ["Against 9 binding energies of H, O and small molecules on Ru, Rh and Ir, derived from measurements, the mean absolute error was 0.33 eV (29% of the mean size) in rev-vdW-DF2, 0.49 (43%) in r²SCAN+rVV10, 0.33 (29%) in optB88-vdW and 0.29 (25%) in RPBE. In rev-vdW-DF2, all of them were too strong. RPBE's error is mostly that of NH₃ and two alkanes, which it binds too weakly or not at all. In rev-vdW-DF2, 7 differences between them of over 0.2 eV (0.61 on average) were 25% off, and 100% had the right sign. So rev-vdW-DF2 missed our pass mark (0.2 eV and 25%, with differences under 50% off and 85% right in sign). Trends between faces are barely tested. No measured case had a halogen, a precursor or a large ligand, or was on Mo or a compound.", "Against the 7 densest layers seen in vacuum on Ru and Rh, the mean absolute error was 0.10 of a layer (17% of the mean size) in rev-vdW-DF2, 0.14 (23%) in r²SCAN+rVV10, 0.10 (17%) in optB88-vdW and 0.08 (14%) in RPBE. Ours end where one more molecule binds by under 30 kT, partly at assumed temperatures, and Cl's and Br's were 56% and 31% too dense in rev-vdW-DF2, though slow sticking may limit the measured ones. Against 2 measured falls of binding with coverage on Ru, the mean absolute error was 0.18 eV (41% of the mean size) in rev-vdW-DF2, 0.15 (34%) in r²SCAN+rVV10, 0.18 (40%) in optB88-vdW and 0.07 (16%) in RPBE. So rev-vdW-DF2 met our pass mark (20% in the layers, and 0.2 eV and 50% in the falls). No measured case was of a large ligand, or on Mo or a compound.", "For 42 random fragments and faces, a search twice as long from another seed differed by 0.010 eV a copy on average over 216 counts (4% of their mean change with coverage), and 0.24 at worst, where no atom of the slab had moved by over 0.8 Å. Where one had, it was 0.037 eV a copy on average over 69 counts (11% of their mean change with coverage), and 0.23 at worst.", "In 54 random cases with no spin in the narrower cells, VASP's r²SCAN+rVV10 gave the changes in a copy's mean energy with coverage within 0.011 eV of this program's on average (2.4% of their mean size), and 0.05 eV at worst."], "search": "At each count the learned potential PET-MAD began 64 to 112 relaxations, of ordered and random arrangements and of changes to the lowest. Another learned potential also ranked the lowest, with short anneals. DFT relaxed up to 7 of each count, and a lower one may exist.", "reaction": "HF(g) + SiH4(g) → SiF* + 2.5 H2(g)", "how_to_read": "A further copy's energy is the mean for those added since the row before. Structures have z from the clean slab's highest atom. Only the last listed copy vibrates, with everything else still, and it needn't be a typical one.", "clean_face_in_rev-vdW-DF2": {"sides_Å": [[13.3, 0.0], [-5.96, 11.88]], "repeats_of_its_smallest_cell": 4, "work_function_eV": 5.07, "highest_atoms_Å": "Si 3.23 7.17 -1.88; Si -1.58 10.14 -1.88; Si 8.04 4.20 -1.88; Si -0.44 1.22 -1.88; Si 4.39 10.55 -1.88; Si 5.53 1.64 -1.88; Si 9.20 7.59 -1.88; Si 0.72 4.61 -1.88; Pt 5.21 8.37 -1.12; Pt 0.40 11.34 -1.12; Pt 10.02 5.40 -1.12; Pt 1.54 2.43 -1.12; Pt 10.53 0.98 -1.12; Pt 5.72 3.95 -1.12; Pt -3.91 9.89 -1.12; Pt 0.90 6.92 -1.12; Pt 7.83 1.90 -0.97; Pt 3.02 4.87 -0.96; Pt 6.69 10.82 -0.96; Pt -1.80 7.84 -0.97; Pt 2.43 9.34 -0.97; Pt 3.58 0.42 -0.97; Pt 7.24 6.37 -0.97; Pt -1.24 3.40 -0.97; Si 0.15 9.08 0.00; Si 1.30 0.17 0.00; Si 4.96 6.11 0.00; Si 9.77 3.14 0.00; Si 2.66 11.63 0.00; Si 3.81 2.72 0.00; Si 7.48 8.66 0.00; Si -1.00 5.69 -0.01"}, "layers": [{"copies": 1, "per_nm²": 0.6, "each_further_copy_eV": {"rev-vdW-DF2": -1.48, "r²SCAN+rVV10": -1.48, "optB88-vdW": -1.46, "RPBE": -1.0, "range": "0.48 eV, 35% of their mean size (0.02 eV without RPBE)", "signs": "agree"}, "in_rev-vdW-DF2": {"copies_by_their_bonds": {"Si to 2 Pt and 1 Si": 1}, "bonds_to_the_slab_Å": {"Si–Pt": "2.41 to 2.45", "Si–Si": "2.40"}, "mean_bader_charge_e": 0.49, "work_function_eV": 5.11, "largest_move_of_a_slab_atom_Å": 0.3, "the_last_copy's_wavenumbers_cm-1": "80 123 189 239 329 827", "structure_Å": "F 1.64 6.42 2.21; Si 1.31 5.64 0.84"}}, {"copies": 4, "per_nm²": 2.5, "each_further_copy_eV": {"rev-vdW-DF2": -1.63, "r²SCAN+rVV10": -1.69, "optB88-vdW": -1.61, "RPBE": -1.18, "range": "0.51 eV, 33% of their mean size (0.08 eV without RPBE)", "signs": "agree"}, "mean_of_all_copies_eV": {"rev-vdW-DF2": -1.6, "r²SCAN+rVV10": -1.64, "optB88-vdW": -1.57, "RPBE": -1.13}, "in_rev-vdW-DF2": {"copies_by_their_bonds": {"Si to 2 Pt and 1 Si": 2, "Si to 1 Pt and 1 Si": 1, "Si to 2 Si": 1}, "bonds_to_the_slab_Å": {"Si–Pt": "2.40 to 2.51", "Si–Si": "2.36 to 2.92"}, "to_the_nearest_other_copy_Å": "2.41 to 3.16", "contacts_of_bonding_length_between_copies": {"Si–Si": 2}, "mean_bader_charge_e": 0.31, "work_function_eV": 5.44, "largest_move_of_a_slab_atom_Å": 0.32, "the_last_copy_is_bonded": "Si to 2 Pt and 1 Si", "the_last_copy's_wavenumbers_cm-1": "88 124 197 245 332 836", "structure_Å": "F 6.56 3.42 2.18; Si 6.08 2.53 0.90; F 4.03 0.64 2.71; Si 4.89 0.49 1.34; F 1.02 10.36 3.13; Si 0.71 10.77 1.60; F 9.32 5.97 2.20; Si 8.76 5.26 0.87"}}, {"copies": 8, "per_nm²": 5.1, "each_further_copy_eV": {"rev-vdW-DF2": -1.45, "r²SCAN+rVV10": -1.55, "optB88-vdW": -1.43, "RPBE": -0.97, "range": "0.58 eV, 43% of their mean size (0.12 eV without RPBE)", "signs": "agree"}, "mean_of_all_copies_eV": {"rev-vdW-DF2": -1.52, "r²SCAN+rVV10": -1.59, "optB88-vdW": -1.5, "RPBE": -1.05}, "in_rev-vdW-DF2": {"copies_by_their_bonds": {"Si to 2 Pt and 1 Si": 2, "Si to 1 Pt and 1 Si": 2, "Si to 2 Si": 1, "Si to 1 Pt": 1, "Si to 1 Si": 1, "Si to 2 Pt": 1}, "bonds_to_the_slab_Å": {"Si–Pt": "2.44 to 2.80", "Si–Si": "2.29 to 2.52"}, "to_the_nearest_other_copy_Å": "2.35 to 2.42", "contacts_of_bonding_length_between_copies": {"Si–Si": 6}, "mean_bader_charge_e": 0.25, "work_function_eV": 5.73, "largest_move_of_a_slab_atom_Å": 0.3, "the_last_copy_is_bonded": "Si to 2 Pt", "the_last_copy's_wavenumbers_cm-1": "147 174 210 292 332 763", "structure_Å": "F 4.50 4.18 3.15; Si 5.02 4.06 1.63; F -3.00 8.19 2.56; Si -3.36 8.83 1.11; F 7.83 2.49 2.72; Si 7.27 3.20 1.37; F -3.29 11.77 3.06; Si -3.17 11.16 1.56; F 9.12 5.88 2.25; Si 8.58 5.13 0.94; F 0.05 9.18 3.54; Si 0.42 9.87 2.14; F 9.81 -2.38 2.48; Si 8.65 -1.90 1.47; F 5.46 1.16 2.08; Si 5.18 -0.21 1.23"}}, {"copies": 12, "per_nm²": 7.6, "each_further_copy_eV": {"rev-vdW-DF2": -1.61, "r²SCAN+rVV10": -1.63, "optB88-vdW": -1.6, "RPBE": -1.04, "range": "0.59 eV, 40% of their mean size (0.03 eV without RPBE)", "signs": "agree"}, "mean_of_all_copies_eV": {"rev-vdW-DF2": -1.55, "r²SCAN+rVV10": -1.61, "optB88-vdW": -1.53, "RPBE": -1.05}, "in_rev-vdW-DF2": {"copies_by_their_bonds": {"Si to 1 Pt and 1 Si": 4, "Si to 2 Pt and 1 Si": 4, "Si to 2 Si": 4}, "bonds_to_the_slab_Å": {"Si–Pt": "2.43 to 2.46", "Si–Si": "2.37 to 2.83"}, "to_the_nearest_other_copy_Å": "2.36 to 2.42", "contacts_of_bonding_length_between_copies": {"Si–Si": 8}, "mean_bader_charge_e": 0.27, "work_function_eV": 6.06, "largest_move_of_a_slab_atom_Å": 0.59, "the_last_copy_is_bonded": "Si to 2 Si", "the_last_copy's_wavenumbers_cm-1": "94 157 209 290 352 848", "structure_Å": "F -0.83 3.66 2.71; Si 0.04 3.55 1.33; F 3.99 0.70 2.71; Si 4.86 0.58 1.34; F 2.84 9.61 2.71; Si 3.71 9.49 1.33; F 7.66 6.64 2.71; Si 8.53 6.52 1.33; F 11.37 0.49 2.24; Si 10.96 -0.39 0.94; F -3.07 9.40 2.24; Si -3.48 8.53 0.94; F 1.74 6.43 2.24; Si 1.33 5.55 0.94; F 6.56 3.46 2.24; Si 6.14 2.59 0.94; F 0.37 10.43 3.38; Si 0.46 10.76 1.81; F 5.19 7.46 3.38; Si 5.27 7.79 1.81; F -3.29 4.49 3.38; Si -3.21 4.82 1.81; F 1.52 1.51 3.38; Si 1.60 1.84 1.81"}}, {"copies": 16, "per_nm²": 10.1, "each_further_copy_eV": {"rev-vdW-DF2": -1.17, "r²SCAN+rVV10": -1.23, "optB88-vdW": -1.29, "RPBE": -0.56, "range": "0.73 eV, 69% of their mean size (0.12 eV without RPBE)", "signs": "agree"}, "mean_of_all_copies_eV": {"rev-vdW-DF2": -1.45, "r²SCAN+rVV10": -1.51, "optB88-vdW": -1.47, "RPBE": -0.93}, "in_rev-vdW-DF2": {"copies_by_their_bonds": {"Si to 1 Si": 8, "Si to 1 Pt": 8}, "bonds_to_the_slab_Å": {"Si–Pt": "2.38 to 2.39", "Si–Si": "2.35 to 2.36"}, "to_the_nearest_other_copy_Å": "2.34 to 2.40", "contacts_of_bonding_length_between_copies": {"Si–Si": 16}, "mean_bader_charge_e": 0.2, "work_function_eV": 6.52, "largest_move_of_a_slab_atom_Å": 0.47, "the_last_copy_is_bonded": "Si to 1 Si", "the_last_copy's_wavenumbers_cm-1": "122 124 216 339 359 858", "structure_Å": "F -3.27 11.27 3.45; Si -2.99 11.02 1.88; F 1.55 8.30 3.45; Si 1.83 8.05 1.88; F 11.18 2.36 3.45; Si 11.45 2.11 1.88; F 6.37 5.33 3.45; Si 6.64 5.08 1.88; F 6.91 11.23 2.81; Si 6.00 11.68 1.54; F -1.57 8.26 2.81; Si -2.48 8.70 1.54; F 8.06 2.32 2.81; Si 7.15 2.76 1.54; F 3.24 5.29 2.81; Si 2.33 5.73 1.54; F 4.98 7.97 2.67; Si 4.11 8.63 1.45; F 9.79 5.00 2.66; Si 8.92 5.66 1.45; F 0.16 10.94 2.67; Si -0.70 11.60 1.45; F 1.31 2.03 2.67; Si 0.44 2.69 1.45; F 3.16 11.29 3.33; Si 3.81 10.91 1.91; F 7.98 8.32 3.33; Si 8.63 7.93 1.91; F 4.31 2.38 3.33; Si 4.96 1.99 1.91; F -0.50 5.35 3.33; Si 0.15 4.96 1.91"}}, {"copies": 17, "per_nm²": 10.8, "mean_of_all_copies_eV": {"rev-vdW-DF2": -1.38, "r²SCAN+rVV10": -1.46, "optB88-vdW": -1.39, "RPBE": -0.83}, "in_rev-vdW-DF2": {"copies_by_their_bonds": {"Si to 1 Si": 9, "Si to 1 Pt": 7, "Si to 2 Pt and 1 Si": 1}, "bonds_to_the_slab_Å": {"Si–Pt": "2.38 to 2.46", "Si–Si": "2.29 to 2.51"}, "to_the_nearest_other_copy_Å": "2.30 to 2.65", "contacts_of_bonding_length_between_copies": {"Si–Si": 16}, "mean_bader_charge_e": 0.21, "work_function_eV": 6.4, "largest_move_of_a_slab_atom_Å": 1.56, "the_last_copy_is_bonded": "Si to 1 Si", "the_last_copy's_wavenumbers_cm-1": "118 190 196 311 414 835", "structure_Å": "F 1.97 9.04 2.67; Si 2.68 8.21 1.46; F 3.06 5.28 2.63; Si 2.13 5.88 1.42; F 5.85 4.19 2.68; Si 6.93 4.02 1.49; F 7.18 9.02 3.80; Si 6.60 9.03 2.31; F 7.53 6.71 2.76; Si 8.24 6.01 1.43; F -0.22 5.51 3.59; Si 0.05 5.04 2.08; F 2.34 2.80 2.06; Si 3.01 2.98 0.59; F -0.63 9.25 3.28; Si -0.88 10.02 1.88; F 9.14 3.44 3.46; Si 8.74 2.70 2.07; F 8.60 -0.29 3.61; Si 8.14 0.44 2.25; F 5.17 0.91 3.64; Si 5.78 0.41 2.23; F 1.23 0.76 3.45; Si 0.49 0.81 2.02; F -2.55 6.85 3.31; Si -2.91 6.96 1.74; F -4.01 10.05 2.46; Si -3.07 9.34 1.32; F 11.37 2.63 2.59; Si 12.66 2.84 1.57; F 4.71 11.71 2.08; Si 6.16 11.15 1.56; F 4.77 6.92 3.63; Si 4.82 7.51 2.14"}}, {"copies": 18, "per_nm²": 11.4, "mean_of_all_copies_eV": {"rev-vdW-DF2": -1.3, "r²SCAN+rVV10": -1.37, "optB88-vdW": -1.29, "RPBE": -0.73}, "in_rev-vdW-DF2": {"copies_by_their_bonds": {"Si to 1 Si": 8, "Si to 1 Pt": 5, "Si to 2 Pt and 1 Si": 2, "Si to 1 Pt and 1 Si": 2, "Si to 2 Pt": 1}, "bonds_to_the_slab_Å": {"Si–Pt": "2.40 to 2.93", "Si–Si": "2.30 to 2.92"}, "to_the_nearest_other_copy_Å": "2.31 to 2.39", "contacts_of_bonding_length_between_copies": {"Si–Si": 20}, "mean_bader_charge_e": 0.22, "work_function_eV": 6.21, "largest_move_of_a_slab_atom_Å": 0.59, "the_last_copy_is_bonded": "Si to 1 Si", "the_last_copy's_wavenumbers_cm-1": "103 168 224 334 356 855", "structure_Å": "F 3.05 9.82 2.86; Si 3.78 9.35 1.48; F 9.06 3.65 3.42; Si 8.48 3.04 2.04; F 10.93 2.03 2.44; Si 11.84 1.68 1.14; F 5.84 11.54 2.70; Si 5.86 10.43 1.49; F -1.21 11.37 2.09; Si -0.11 12.34 1.33; F 1.01 0.84 3.34; Si 0.81 1.41 1.86; F 6.14 5.19 2.65; Si 6.37 3.93 1.62; F 1.30 7.87 2.58; Si 2.06 7.44 1.21; F 3.88 2.02 3.29; Si 4.67 2.40 1.94; F -0.37 4.00 2.93; Si 0.41 3.70 1.53; F 7.67 8.15 3.53; Si 6.79 8.41 2.21; F -0.68 9.46 3.57; Si -1.11 8.94 2.11; F 8.48 6.02 2.02; Si 9.73 6.69 1.21; F 4.23 6.80 3.50; Si 4.79 7.21 2.04; F -1.28 6.18 3.84; Si -1.51 6.66 2.33; F -4.20 10.02 2.29; Si -3.30 9.11 1.24; F 3.21 4.59 2.54; Si 2.27 5.11 1.31; F 8.41 0.32 3.76; Si 8.02 0.71 2.25"}}, {"copies": 19, "per_nm²": 12.0, "each_further_copy_eV": {"rev-vdW-DF2": 0.11, "r²SCAN+rVV10": 0.12, "optB88-vdW": 0.17, "RPBE": 0.8, "range": "0.69 eV, 230% of their mean size (0.06 eV without RPBE)", "signs": "agree"}, "mean_of_all_copies_eV": {"rev-vdW-DF2": -1.22, "r²SCAN+rVV10": -1.29, "optB88-vdW": -1.21, "RPBE": -0.65}, "in_rev-vdW-DF2": {"copies_by_their_bonds": {"Si to 1 Si": 8, "Si to 1 Pt": 7, "Si to 1 Pt and 1 Si": 2, "Si to 2 Pt": 1, "Si to 2 Pt and 1 Si": 1}, "bonds_to_the_slab_Å": {"Si–Pt": "2.37 to 2.62", "Si–Si": "2.34 to 2.83"}, "to_the_nearest_other_copy_Å": "2.27 to 2.38", "contacts_of_bonding_length_between_copies": {"Si–Si": 24}, "mean_bader_charge_e": 0.2, "work_function_eV": 6.32, "largest_move_of_a_slab_atom_Å": 0.74, "the_last_copy_is_bonded": "Si to 1 Si", "the_last_copy's_wavenumbers_cm-1": "133 174 231 312 347 862", "structure_Å": "F 3.32 4.58 2.50; Si 2.38 5.12 1.28; F 1.26 7.84 2.55; Si 2.13 7.44 1.22; F 3.01 9.78 2.94; Si 3.82 9.43 1.58; F 6.16 5.15 2.65; Si 6.44 3.91 1.61; F 6.14 11.42 2.95; Si 5.94 10.48 1.63; F 4.18 2.13 3.46; Si 4.81 2.37 2.01; F 8.42 5.99 2.06; Si 9.62 6.55 1.11; F -0.06 4.58 3.03; Si 0.45 3.88 1.65; F -4.18 9.57 2.22; Si -3.32 8.86 0.99; F 8.95 3.84 3.52; Si 8.57 3.14 2.12; F 9.43 0.37 3.64; Si 9.39 0.93 2.14; F -0.67 9.69 3.49; Si -1.02 9.11 2.03; F -1.62 6.47 3.85; Si -1.67 6.84 2.29; F 6.93 -0.12 2.47; Si 5.92 0.39 1.29; F 0.91 1.15 3.58; Si 0.55 1.59 2.08; F 11.32 2.94 2.99; Si 11.54 1.96 1.67; F -2.96 11.77 2.63; Si -2.11 11.26 1.36; F 4.23 6.78 3.52; Si 4.74 7.21 2.05; F 7.53 8.05 3.60; Si 6.76 8.37 2.23"}}, {"copies": 20, "per_nm²": 12.7, "mean_of_all_copies_eV": {"rev-vdW-DF2": -0.99, "r²SCAN+rVV10": -1.01, "optB88-vdW": -0.98, "RPBE": -0.41}, "in_rev-vdW-DF2": {"copies_by_their_bonds": {"Si to 1 Pt and 1 Si": 8, "Si to 1 Pt and 2 Si": 4, "Si to 2 Pt": 4, "no bond to the slab": 4}, "bonds_to_the_slab_Å": {"Si–Pt": "2.41 to 2.96", "Si–Si": "2.39 to 2.74"}, "to_the_nearest_other_copy_Å": "2.32 to 2.36", "contacts_of_bonding_length_between_copies": {"Si–Si": 20}, "mean_bader_charge_e": 0.19, "work_function_eV": 6.44, "largest_move_of_a_slab_atom_Å": 0.88, "the_last_copy_is_bonded": "Si to 1 Pt and 1 Si", "the_last_copy's_wavenumbers_cm-1": "145 163 183 218 388 815", "structure_Å": "F -1.33 7.94 3.20; Si -1.43 8.16 1.60; F 7.16 10.91 3.20; Si 7.05 11.13 1.60; F 8.30 1.99 3.20; Si 8.20 2.22 1.60; F 3.49 4.96 3.20; Si 3.38 5.19 1.60; F -1.32 10.61 2.30; Si -0.43 11.71 1.44; F -0.17 1.70 2.30; Si 0.72 2.80 1.44; F 8.31 4.67 2.30; Si 9.20 5.77 1.43; F 3.50 7.64 2.30; Si 4.39 8.74 1.43; F 4.36 10.85 4.15; Si 3.82 10.67 2.65; F 5.51 1.93 4.15; Si 4.97 1.76 2.65; F 0.70 4.90 4.15; Si 0.15 4.73 2.65; F 9.18 7.87 4.15; Si 8.63 7.70 2.65; F 5.93 4.51 2.36; Si 6.13 3.31 1.29; F 1.11 7.48 2.37; Si 1.32 6.28 1.29; F -3.70 10.45 2.36; Si -3.50 9.25 1.28; F 10.74 1.54 2.36; Si 10.95 0.34 1.28; F 2.12 0.79 3.49; Si 2.70 1.55 2.19; F -2.70 3.76 3.49; Si -2.11 4.52 2.19; F 5.78 6.74 3.49; Si 6.37 7.49 2.19; F 0.97 9.71 3.49; Si 1.55 10.46 2.19"}}], "denser_layers": "With 21 copies PET-MAD's relaxations left no such layer: a copy broke up (31 starts); one of the slab's atoms left its site (1 start). DFT didn't try that count. Beyond 19 in the cell further copies bind over 3.5 eV more weakly than a lone one in rev-vdW-DF2, so those rows are forced packings. A real layer may saturate well before that, or take up more by rebuilding the face further.", "unevenness": "In rev-vdW-DF2 these counts lie above patches of a thinner and a denser layer: 8 (0.32 eV a cell). Either the copies gather into islands, or the denser layer rebuilds the face, or the cell or the search missed a lower arrangement.", "lower_structures": ["In rev-vdW-DF2, with 20 in the cell, a start in which a copy broke up ended 6.05 eV a cell lower, so that layer is at best metastable."], "whether_the_methods_agree_on_further_copies": {"margin_eV": 0.05, "on_each_member's_sign": {"agree": 6, "disagree": 0}, "on_each_pair's_order": {"agree": 12, "disagree": 0, "too_close_to_tell": 3}}, "doubts": ["Some of these results are doubtful; see the notes after them."], "notes_on_the_results": {"doubts": ["With 17, 20 in the cell, atoms of the slab move by up to 1.6 Å, which the listed structures don't show. So those energies include a lifting of atoms or a rebuilding of the face, which wasn't searched for itself. They can lie several eV a cell above the lowest, so no further copy's energy is listed between such a row and the next."]}, "run_times": ["a search for a fragment's layers with the learned potential PET-MAD (144 atoms): 6,083 s on 16 vCPUs (AMD EPYC).", "anneals by molecular dynamics, and relaxations with a learned potential, and not DFT, 9 runs (98 to 136 atoms): 110 to 142 s each on one shared H100.", "relaxations with a learned potential, and not DFT, 9 runs (98 to 136 atoms): 1 to 3 s each on one shared H100.", "rev-vdW-DF2 relaxation of a slab in our DFT code, 40 runs (96 to 136 atoms): 43 to 1,147 s each on 16 vCPUs (AMD EPYC).", "rev-vdW-DF2 single point on a slab in our DFT code, with a search for lower electronic states, 11 runs (96 to 136 atoms): 25 to 530 s each on 16 vCPUs (AMD EPYC, Intel Xeon).", "r²SCAN+rVV10 single point on a slab in our DFT code, with a search for lower electronic states, 10 runs (96 to 136 atoms): 137 to 318 s each on 16 vCPUs (AMD EPYC, Intel Xeon).", "optB88-vdW single point on a slab in our DFT code, with a search for lower electronic states, 10 runs (96 to 136 atoms): 42 to 82 s each on 16 vCPUs (AMD EPYC, Intel Xeon).", "RPBE single point on a slab in our DFT code, with a search for lower electronic states, 10 runs (96 to 136 atoms): 25 to 58 s each on 16 vCPUs (AMD EPYC).", "rev-vdW-DF2 force constants of an adsorbate by finite differences in our DFT code, 9 runs (98 to 136 atoms): 344 to 486 s each on 16 vCPUs (AMD EPYC)."]}